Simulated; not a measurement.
{"material": "amorphous Hf₇₄Ti₂₆ oxide", "family": "amorphous high-κ oxides", "design": {"base": "Hf", "second": "Ti", "second_percent": 26, "third": null, "third_percent": 0, "fourth": null, "fourth_percent": 0, "nitrogen": 0}, "nominal_atomic_percent": {"Hf": 24.67, "O": 66.67, "Ti": 8.67}, "method": "One cell of this glass, which learned potentials quenched from the melt and DFT then relaxed. One cell's values scatter about the glass's. Springs kept the hot anions from pairing. So fast a quench leaves more disorder than a real glass has, and the composition may really crystallise or unmix. VASP then calculated the cells in r²SCAN+rVV10 at one k-point, without spin. A cell counts as relaxed if no force is over 0.15 eV/Å. A learned potential proposes how the ions follow a strain or a field, and directions in which it slides are pinned. That can leave one cell's modulus a fifth too high. The moduli are Voigt's averages, an upper bound. Neighbours are counted within 1.32 times the cation's usual distance to its three nearest anions, and their means are over the cations. The mean bond length averages each kind of bond's median. The formation energy is from the elements' crystals and molecules, whose runs had their own cutoff and k-meshes, with no correction. The electrons' responses are plain r²SCAN's. The spectrum is of independent electrons on a finer mesh, with the empty bands raised by HSE06's shift. Tauc's line is fitted where α is 30,000 to 200,000 per cm, and no gap is given where it ends well below the cells' lowest transitions. The index is at 633 nm, from ε∞ in a finite field, with that spectrum's dispersion.", "check_against_measurements": {"summary": "Against measurements on dense films and bulk glasses of oxides and oxynitrides, this method's mean error, and its root-mean-square error in a change, were: density 1% low and 5% (45 cases); Young's modulus 18% low and 21% (29 cases); index 1% high and 3% (34 cases); dielectric constant κ 3% low and 37% (76 cases); Tauc gap 13% low and 23% (31 cases, and 1 with no value). Over amorphous materials of all sorts, they were 1% high and 2% for 50 bond lengths, and 1% high and 13% for 53 coordination numbers. No formation energy or thermal conductivity was compared.", "properties": {"density": {"bar": "met", "least_change_taken_as_resolved": "12%"}, "Young's modulus": {"bar": "missed, with an error in a change of 21% (23% among films), against a bar of 11% and 64% for predicting no change", "least_change_taken_as_resolved": "26%"}, "refractive index": {"bar": "missed, with an error in a change of 4.1% among films, against a bar of 3.5% and 19% for predicting no change", "least_change_taken_as_resolved": "7%"}, "dielectric constant κ": {"bar": "missed, with an error in a change of 37% (45% among films), against a bar of 15% and 90% for predicting no change", "least_change_taken_as_resolved": "57%"}, "Tauc gap": {"bar": "missed, with an error in a change of 23%, against a bar of 9% and 39% for predicting no change", "least_change_taken_as_resolved": "26%"}, "mean bond length": {"bar": "missed, with an error in a change of 2.7% among films, against a bar of 2% and 22% for predicting no change", "least_change_taken_as_resolved": "4%"}, "mean coordination number": {"bar": "missed, with an error in a change of 13% (15% among films), against a bar of 10% and 69% for predicting no change", "least_change_taken_as_resolved": "17%"}}}, "atoms_in_the_cell": {"Hf": 25, "O": 68, "Ti": 9}, "density_g_per_cm3": 8.187, "youngs_modulus_gpa": 138.481, "mean_coordination": 6.294, "mean_bond_length_angstrom": 2.072, "formation_energy_ev_per_atom": -3.593, "static_dielectric_constant": 20.547, "refractive_index": 2.188, "tauc_gap_ev": 4.001, "bulk_modulus_gpa": 121.585, "shear_modulus_gpa": 52.849, "electronic_dielectric_constant": 4.602, "hse06_gap_between_levels_at_gamma_ev": 3.581, "failures": [], "structure_from_the_learned_potential": {"cubic_cell_side_angstrom": 10.718, "positions_angstrom": {"Hf": [[0.984, 4.443, 7.008], [1.528, 7.46, 5.434], [9.737, 10.166, 7.964], [8.699, 10.317, 2.194], [5.185, 5.28, 1.048], [5.259, 7.381, 3.786], [3.044, 3.506, 10.02], [3.305, 10.244, 10.162], [3.797, 5.149, 5.759], [2.108, 1.418, 7.558], [3.635, 9.445, 6.34], [2.363, 5.201, 2.786], [8.511, 2.47, 6.067], [5.828, 3.283, 4.116], [10.515, 4.48, 0.14], [4.349, 6.495, 8.875], [6.929, 5.699, 6.219], [5.933, 8.849, 0.734], [5.52, 1.698, 1.143], [6.01, 10.592, 3.97], [1.458, 7.195, 8.915], [6.686, 8.947, 7.315], [2.816, 2.097, 4.31], [2.536, 9.55, 2.873], [9.25, 6.408, 7.878]], "O": [[9.08, 3.432, 9.945], [4.756, 3.258, 5.864], [7.474, 3.984, 5.209], [1.553, 3.295, 8.556], [3.307, 4.302, 1.205], [4.049, 6.384, 2.461], [6.816, 2.116, 10.356], [9.26, 4.06, 1.959], [6.261, 8.805, 2.702], [5.905, 3.511, 2.042], [1.223, 3.278, 3.294], [9.944, 3.68, 6.657], [0.922, 2.891, 0.465], [2.075, 9.344, 4.961], [5.802, 0.272, 7.789], [3.691, 3.931, 3.841], [3.547, 0.897, 5.939], [5.536, 10.548, 10.386], [2.61, 5.733, 9.828], [8.861, 6.374, 5.907], [10.712, 5.5, 9.116], [4.752, 1.501, 3.324], [0.748, 7.81, 0.081], [6.809, 7.552, 5.228], [1.747, 0.947, 9.561], [1.977, 2.939, 6.022], [10.253, 8.975, 1.915], [8.784, 9.062, 6.491], [10.049, 8.153, 8.765], [6.688, 1.571, 5.075], [6.927, 0.6, 2.156], [10.508, 7.976, 4.462], [2.06, 8.288, 7.224], [8.963, 6.72, 3.163], [9.46, 2.123, 4.315], [1.991, 0.673, 3.307], [10.015, 1.136, 1.794], [8.016, 9.137, 0.705], [4.868, 4.544, 9.819], [3.076, 8.28, 9.613], [6.687, 2.618, 7.885], [5.71, 9.753, 5.746], [3.931, 2.434, 8.327], [7.37, 7.184, 7.923], [5.396, 7.098, 10.592], [2.753, 5.655, 7.418], [9.248, 6.626, 0.58], [7.754, 9.809, 8.865], [0.389, 6.492, 6.943], [7.175, 4.981, 0.212], [0.486, 0.382, 7.103], [3.776, 1.767, 0.246], [7.921, 4.829, 7.991], [8.198, 9.762, 4.017], [4.864, 8.217, 7.711], [0.646, 5.598, 1.764], [3.259, 10.472, 8.089], [10.139, 10.413, 10.083], [1.753, 10.358, 0.94], [5.56, 5.416, 4.629], [6.553, 6.247, 2.338], [4.263, 9.419, 3.89], [3.753, 7.222, 5.263], [8.604, 1.107, 7.674], [1.833, 5.442, 4.909], [4.017, 9.414, 1.304], [1.763, 7.5, 3.065], [5.229, 5.553, 7.265]], "Ti": [[7.416, 3.834, 9.496], [10.28, 2.704, 2.853], [5.126, 1.95, 7.113], [0.64, 0.867, 0.268], [9.843, 8.461, 10.679], [10.674, 7.276, 2.512], [8.73, 8.039, 4.906], [7.046, 0.83, 8.929], [8.199, 5.687, 1.782]]}}, "structure_relaxed_by_dft": {"cubic_cell_side_angstrom": 10.665, "positions_angstrom": {"Hf": [[0.939, 4.452, 6.962], [1.51, 7.433, 5.412], [9.724, 10.114, 7.915], [8.7, 10.321, 2.241], [5.155, 5.249, 1.055], [5.218, 7.33, 3.803], [3.005, 3.482, 9.977], [3.314, 10.233, 10.09], [3.746, 5.097, 5.772], [2.098, 1.445, 7.495], [3.602, 9.39, 6.3], [2.347, 5.172, 2.772], [8.443, 2.414, 6.045], [5.808, 3.281, 4.095], [10.46, 4.464, 0.117], [4.326, 6.47, 8.856], [6.877, 5.651, 6.226], [5.934, 8.824, 0.75], [5.481, 1.68, 1.153], [5.969, 10.519, 3.941], [1.448, 7.157, 8.885], [6.661, 8.889, 7.248], [2.809, 2.095, 4.269], [2.511, 9.511, 2.835], [9.193, 6.433, 7.838]], "O": [[9.051, 3.369, 9.902], [4.739, 3.218, 5.833], [7.439, 3.955, 5.198], [1.545, 3.298, 8.488], [3.312, 4.242, 1.226], [4.023, 6.358, 2.46], [6.758, 2.105, 10.299], [9.217, 4.029, 1.952], [6.233, 8.723, 2.708], [5.896, 3.487, 2.03], [1.219, 3.274, 3.287], [9.9, 3.613, 6.578], [0.978, 2.915, 0.419], [2.044, 9.312, 4.911], [5.808, 0.241, 7.721], [3.684, 3.927, 3.828], [3.507, 0.892, 5.884], [5.543, 10.493, 10.284], [2.581, 5.675, 9.825], [8.8, 6.32, 5.856], [10.642, 5.463, 9.027], [4.721, 1.496, 3.295], [0.709, 7.719, 0.187], [6.747, 7.518, 5.257], [1.756, 0.968, 9.487], [2.037, 3.003, 5.99], [10.232, 9.002, 1.919], [8.781, 8.945, 6.489], [10.053, 8.126, 8.756], [6.657, 1.546, 5.042], [6.88, 0.548, 2.116], [10.464, 7.937, 4.409], [2.004, 8.301, 7.199], [8.929, 6.735, 3.094], [9.379, 2.031, 4.275], [1.958, 0.684, 3.261], [9.991, 1.178, 1.752], [8.018, 9.125, 0.749], [4.85, 4.528, 9.781], [3.034, 8.244, 9.588], [6.67, 2.598, 7.83], [5.655, 9.705, 5.712], [3.93, 2.43, 8.291], [7.288, 7.114, 7.907], [5.373, 7.079, 10.579], [2.691, 5.73, 7.416], [9.166, 6.599, 0.528], [7.745, 9.715, 8.834], [0.352, 6.491, 6.888], [7.152, 4.955, 0.212], [0.479, 0.429, 7.011], [3.75, 1.716, 0.233], [7.919, 4.792, 7.957], [8.14, 9.714, 4.03], [4.838, 8.172, 7.686], [0.619, 5.548, 1.76], [3.27, 10.454, 8.036], [10.111, 10.389, 10.007], [1.752, 10.289, 0.899], [5.506, 5.378, 4.648], [6.52, 6.169, 2.384], [4.227, 9.351, 3.867], [3.715, 7.191, 5.271], [8.558, 1.065, 7.637], [1.806, 5.422, 4.884], [4.049, 9.461, 1.309], [1.773, 7.46, 3.019], [5.164, 5.482, 7.258]], "Ti": [[7.39, 3.798, 9.447], [10.222, 2.696, 2.864], [5.107, 1.919, 7.073], [0.659, 0.882, 0.251], [9.764, 8.45, 10.64], [10.665, 7.264, 2.423], [8.695, 7.959, 4.853], [7.003, 0.775, 8.915], [8.145, 5.651, 1.77]]}}, "run_times": ["melt and quench on the learned potential PET-MAD-S 1.6 (with VASP's single points, to correct its pressure), 5 runs (102 atoms): 5,267 to 8,863 s each on 4 vCPUs (Intel Xeon).", "r²SCAN+rVV10 relaxation in VASP, 6 runs (99 to 102 atoms): 374 to 1,649 s each on 16 vCPUs (AMD EPYC, Intel Xeon).", "r²SCAN response to a field in VASP, 4 runs (99 to 102 atoms): 956 to 2,275 s each on 16 vCPUs (AMD EPYC, Intel Xeon).", "r²SCAN+rVV10 force constants in VASP, 4 runs (99 to 102 atoms): 654 to 2,496 s each on 16 vCPUs (AMD EPYC, Intel Xeon).", "r²SCAN+rVV10 elastic constants in VASP, 6 runs (99 to 102 atoms): 1,100 to 1,290 s each on 16 vCPUs (AMD EPYC, Intel Xeon).", "HSE06 levels in VASP, 4 runs (99 to 102 atoms): 281 to 461 s each on 16 vCPUs (AMD EPYC).", "r²SCAN optical spectrum in VASP, 4 runs (99 to 102 atoms): 644 to 1,222 s each on 16 vCPUs (AMD EPYC).", "melt and quench on the learned potential PET-MAD-S 1.6 (99 atoms): 8,098 s on 4 vCPUs (AMD EPYC)."]}